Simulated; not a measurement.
{"property": "capture of carriers at a defect's level", "host": "wurtzite GaN", "formula": "GaN", "space_group": "P6_3mc", "defect": "Mn on a site of Ga next to Si on a site of Ga", "symbol": "Mn_Ga–Si_Ga", "level": "(+2/+1)", "series": ["Capture at the levels of Mn_Ga–Si_Ga in wurtzite GaN", "Capture at the (+2/+1) level of Mn_Ga in wurtzite GaN, alone and with a neighbouring defect", "Capture at the (+2/+1) level of Si_Ga in wurtzite GaN, alone and with a neighbouring defect"], "method": "Every value is calculated by DFT, and not measured, in our plane-wave PAW DFT code. Each is under its method's name: the screened hybrid HSE06; DD-r²SCAN, which is r²SCAN with a share of 1/ε∞ = 0.184 of unscreened exact exchange; the middle-range hybrid HISS; or plain r²SCAN, whose gap is too narrow. The cell has 156 sites, on r²SCAN's lattice, with one mean-value k-point and smooth cutoffs centred on 480 eV (HSE06 and HISS) and 510 eV (DD-r²SCAN and r²SCAN). Each charge's start came from a search of many sites, shapes and spins in r²SCAN and HSE06, on an earlier build. HSE06 relaxed those starts. To find two states that a downhill path joins, one charge's structure is then given the other charge and relaxed. Each method relaxed both states at those spins, and followed each along the line through the minima, with closed shells kept unpolarised. Lower electronic states were searched for at both minima's structures, and not at the other points. The points take a looser SCF tolerance than the default, which moved a test's energy by under 0.2 meV. Where the carrier leaves its orbital on the defect, the difference of the two curves is extended as a straight line. Levels have Kumagai and Oba's correction (Phys. Rev. B 89, 195205), and count from that method's own band edges. The ions beyond the cell are added, as a second vibration that a point charge displaces, to the relaxation energies, Huang–Rhys factors, light, barriers and cross-sections. Cross-sections follow Alkauskas, Yan and Van de Walle (Phys. Rev. B 90, 075202), on each method's anharmonic curves. All take HSE06's electron–phonon coupling with the bands within 26 meV of the edge, uncorrected for the cell's charge, and a point charge's Sommerfeld factor at HSE06's harmonic mean mass. That analysis is by our own code. There is no spin–orbit coupling, dispersion term, vibrational entropy or narrowing of the gap by vibrations.", "lab_check": {"result": "This kind missed most of the marks that were set before it was compared with measurements. Only its levels passed. The figures are HSE06's, mostly for Si, Ge and GaN, and no gate oxide or silicon nitride was checked.", "levels": "Passed in HSE06 and DD-r²SCAN, and missed in the other two. 55 of 57 were found, and missed by 0.13 eV on average (10% of the gap), and by up to 0.67. DD-r²SCAN's missed by 0.13, HISS's by 0.18 and r²SCAN's by 0.28. Differences within a host missed by 0.14 eV, which is 90% of their mean size, though those over 0.2 eV had the right sign in 93% of pairs. The only three in oxides (Ga₂O₃ and ZnO) were all about 0.4 eV too shallow (34 to 71% of their depth). HSE06's gaps of GaN and AlN are 8% too narrow, and the other hybrids' 5 to 16% too wide. Oxides' gaps may be further off.", "relaxation_energies": "Missed. 20 were too large by 0.17 eV on average (53% of the measured mean), as an offset and not a factor, and the other hybrids' were larger still. In GaN about 0.07 eV of that comes from how the measured ones are defined. Changes within a host were good to 28%, and those over 0.1 eV had the right sign in 96% of pairs. Ten phonon energies were 37% too low, largely as they leave out the ions beyond the cell.", "light": "Missed. All 16 energies were too low, by 0.45 eV on average (17%; DD-r²SCAN's missed by 12% and HISS's by 11%) and by up to 1.3 in ZnO, though changes over 0.2 eV within a host all had the right sign. Ten widths in GaN were within 11% on average, but their order was unreliable.", "cross_sections": "Missed badly. 30 of 44 got a value. The 16 that release under three times their relaxation energy were off by a median factor of 10, and by up to 10⁵. The other 14 were off by a median factor of about 6,000, and by up to 10¹⁰ or more, nearly all too low, as were all 7 at attractive centres.", "barriers": "Missed. The cross-sections' own had a value for only 11, which missed by 0.02 eV on average, or as much as their size. Of the 16 classical barriers on the curves, 8 were under 0.1 eV, and the rest were 0.12 to 2.3 eV. So a high barrier or a small cross-section here doesn't show that the real capture is slow."}, "known_error": "A random sample, of 69 levels of 25 defects, was repeated in HSE06 in a cell about twice as large, at one k-point. In gaps over 2 eV the levels moved by 0.3% of the gap on average, the relaxation energies by 1.5% of their mean and the barriers by 5% of theirs. In narrower gaps those were 1.3%, 7% and 27%, the last mostly in a few cases. Cross-sections typically moved under twofold, but at worst by over 10⁵ (in Ge). By the later, fuller set of those repeats, about one in nine distances between the minima, and one in seven Huang–Rhys factors, moved by 10% or more. Searching 26 crossings in all coordinates changed their barriers by about 20% of their mean, and lowered 5 by over 0.1 eV. In a small cell, VASP's HSE06 repeated 172 sums of the two relaxation energies to 0.3% of their mean in the wider gaps, and to 0.5% in the narrower. In one more it ended in another electronic state, and was 55% higher. A barrier that rests on an extended curve is rough. Searching 61 defects again, with three times the random moves, found a lower state at 7 of their 183 stable charges (4%).", "definitions": "Q is the mass-weighted distance along the straight line from the higher charge's minimum (x = 0) to the lower's (x = 1). A charge's relaxation energy is its energy at the other's structure above its own minimum. Its phonon energy is from the cell's curvature along Q about that minimum, and its Huang–Rhys factor counts the phonons in its relaxation. A barrier on the curves is the least classical energy at which the two states meet, with the carrier at its band's edge. Tunnelling or a crossing off the line can make a real activation energy far lower, and a repulsive centre's field adds to it. Marcus's is (released − λ)²/4λ, for the mean relaxation energy λ, where the two are within twofold. A capture is inverted if it releases more than the final charge's relaxation energy. Light's energies are vertical ones, between the level and that band's edge. They're given where they lie in the gap and both charges keep the carrier on the defect, and don't show that it glows. A width is at half height, for a Gaussian. It takes one vibration along the line for all those in the cell, and so is narrower than they would give wherever soft and stiff ones both take part. A cross-section is for direct capture by many phonons alone, into one final structure, and is the coefficient over √(3kT/m), with the density-of-states mass. It leaves out capture through excited or hydrogen-like states, other vibrations, Auger capture and light, so a real one can be far larger. The carrier is taken to be in its band, though many oxides trap holes by themselves. A host's atom between the sites, with an empty site beside it, has sometimes just swung aside by about 1 Å, with its bonds whole. A small v is a vacancy.", "notes_with_values_in_HSE06_unless_they_name_another_method": ["Some of these results are doubtful; see the notes after them."], "band_gap_eV": {"HSE06": 3.21, "DD-r²SCAN": 3.69, "HISS": 4.06, "r²SCAN": 2.36}, "level_above_valence_band_eV": {"HSE06": 0.41, "DD-r²SCAN": 0.57, "HISS": 0.41, "r²SCAN": 0.33}, "distance_between_the_minima_u½Å": {"HSE06": 1.36, "DD-r²SCAN": 1.37, "HISS": 1.37, "r²SCAN": 1.31}, "longest_move_of_an_atom_Å": {"HSE06": 0.14, "DD-r²SCAN": 0.13, "HISS": 0.13, "r²SCAN": 0.13}, "part_of_each_relaxation_energy_from_ions_beyond_the_cell_eV": 0.14, "states": [{"charge": 2, "net_spin_μB": 3, "structure_in_HSE06": "One Mn lies on a 4-fold site of Ga, with 4 N at 1.85 to 2.02 Å. One Si lies on a 4-fold site of Ga, with 4 N at 1.77 to 1.79 Å. Those two atoms are 3.20 Å apart.", "relaxation_energy_eV": {"HSE06": 0.6, "DD-r²SCAN": 0.58, "HISS": 0.59, "r²SCAN": 0.56}, "phonon_energy_meV": {"HSE06": 48, "DD-r²SCAN": 47, "HISS": 47, "r²SCAN": 48}, "Huang_Rhys_factor": {"HSE06": 11.0, "DD-r²SCAN": 11.0, "HISS": 11.0, "r²SCAN": 10.0}}, {"charge": 1, "net_spin_μB": 4, "structure_in_HSE06": "One Mn lies on a 4-fold site of Ga, with 4 N at 1.94 to 2.09 Å. Those two atoms are 3.20 Å apart.", "relaxation_energy_eV": {"HSE06": 0.72, "DD-r²SCAN": 0.72, "HISS": 0.75, "r²SCAN": 0.65}, "phonon_energy_meV": {"HSE06": 50, "DD-r²SCAN": 50, "HISS": 51, "r²SCAN": 49}, "Huang_Rhys_factor": {"HSE06": 13.0, "DD-r²SCAN": 13.0, "HISS": 13.0, "r²SCAN": 12.0}}], "electron_capture": {"reaction": "Mn_Ga–Si_Ga(+2) + e⁻ → Mn_Ga–Si_Ga(+1)", "centre": "attractive", "energy_released_eV": {"HSE06": 2.8, "DD-r²SCAN": 3.12, "HISS": 3.65, "r²SCAN": 2.03}, "barrier_rests_on_an_extended_curve_in": "HSE06, DD-r²SCAN, HISS and r²SCAN", "barrier_on_the_curves_eV": {"HISS": "over 2.5"}, "Marcus's_barrier_eV": {"HSE06": 1.73, "DD-r²SCAN": 2.35, "HISS": "over 2.5", "r²SCAN": 0.83}, "emitted_light_eV": {"HSE06": 2.08, "DD-r²SCAN": 2.4, "HISS": 2.9, "r²SCAN": 1.38}, "its_width_at_0_K_eV": {"HSE06": 0.5, "DD-r²SCAN": 0.5, "HISS": 0.52, "r²SCAN": 0.47}, "doubts_on_the_cross_section": "In HSE06 the capture releases over three times its relaxation energy, where one vibration gives far too little, and other routes usually take over. The coupling along the line is very weak, as it is where symmetry forbids it, so other vibrations, or a band just past the edge, may carry the capture. An attractive centre often captures much faster through its hydrogen-like states.", "direct_multiphonon_cross_section_at_300_K_cm²": {"HSE06": "under 1e-24", "DD-r²SCAN": "under 1e-24", "HISS": "under 1e-24", "r²SCAN": 7.7e-23}, "in_HSE06": {"coupling_eV_per_u½Å": 0.0009, "coupling_taken_at": "Mn_Ga–Si_Ga(+1)", "Sommerfeld_factor_at_300_K": 15.0}}, "hole_capture": {"reaction": "Mn_Ga–Si_Ga(+1) + h⁺ → Mn_Ga–Si_Ga(+2)", "centre": "repulsive", "energy_released_eV": {"HSE06": 0.41, "DD-r²SCAN": 0.57, "HISS": 0.41, "r²SCAN": 0.33}, "barrier_on_the_curves_eV": {"HSE06": 0.02, "DD-r²SCAN": 0.0, "HISS": 0.02, "r²SCAN": 0.03}, "Marcus's_barrier_eV": {"HSE06": 0.02, "DD-r²SCAN": 0.0, "HISS": 0.02, "r²SCAN": 0.03}, "absorbed_light_that_frees_the_carrier_eV": {"HSE06": 1.13, "DD-r²SCAN": 1.29, "HISS": 1.16, "r²SCAN": 0.99}, "direct_multiphonon_cross_section_at_300_K_cm²": {"HSE06": 5.9e-17, "DD-r²SCAN": 1.3e-16, "HISS": 6.7e-17, "r²SCAN": 4e-17}, "its_range_among_the_hybrids_in_decades": 0.3, "in_HSE06": {"coupling_eV_per_u½Å": 0.057, "coupling_taken_at": "Mn_Ga–Si_Ga(+2)", "Sommerfeld_factor_at_300_K": 0.0056, "coefficient_at_300_K_cm³_per_s": 6e-10, "cross_section_cm²": {"150 K": 1.3e-17, "450 K": 1.1e-16}, "its_activation_energy_near_300_K_eV": 0.04}}, "agreement_between_methods": {"the_level_lies": {"in the gap's lower half": "HSE06, DD-r²SCAN, HISS and r²SCAN"}, "the_lower_barrier_on_the_curves_is": {"the hole's": "HSE06, DD-r²SCAN, HISS and r²SCAN"}, "the_electron's_capture_is": {"inverted": "HSE06, DD-r²SCAN, HISS and r²SCAN"}, "the_hole's_capture_is": {"not inverted": "HSE06, DD-r²SCAN, HISS and r²SCAN"}, "range_of_λ_among_the_hybrids_as_percent_of_its_mean": 3}, "atoms_in_HSE06": {"orbital_that_takes_the_carrier": "By Löwdin's projections at x = 0.5 and one k-point, which can make like atoms differ, it has 37% on Mn1 (mostly d), 21% on N6 (mostly p) and 20% on N5 (mostly p), and 2% on the half of the atoms that is furthest from the defect.", "columns": "atom | place at x = 0, in Å from the defect's middle | move to x = 1, in Å | moments at x = 0 and 1, in μB | Bader charges likewise", "nearest_atoms": ["Mn1 | 0.81 0.47 1.30 | 0.03 0.01 -0.01 | 2.99 3.69 | 1.66 1.57", "Si1 | -0.81 -0.47 -1.30 | 0.00 0.00 0.01 | 0.02 0.01 | 3.12 3.12", "N1 | -0.79 -2.14 -1.87 | 0.00 0.00 -0.01 | 0.00 0.00 | -1.93 -1.93", "N2 | -2.25 0.39 -1.87 | 0.00 0.00 -0.01 | 0.00 0.00 | -1.93 -1.93", "N3 | -0.79 -0.46 0.48 | -0.04 -0.02 -0.01 | 0.07 0.07 | -1.91 -1.95", "N4 | 0.66 0.38 -1.88 | 0.01 0.00 0.02 | 0.00 0.00 | -1.92 -1.92", "N5 | 2.33 -0.40 0.72 | 0.08 -0.11 -0.01 | -0.07 0.03 | -1.51 -1.65", "N6 | 0.82 2.22 0.72 | -0.05 0.12 -0.01 | -0.07 0.04 | -1.51 -1.66", "N7 | 0.85 0.49 3.18 | 0.01 0.00 0.06 | -0.02 -0.02 | -1.56 -1.61", "Ga1 | -0.82 3.23 1.34 | 0.01 0.03 -0.01 | 0.01 0.02 | 1.69 1.69", "Ga2 | 2.38 -2.32 1.34 | 0.03 -0.01 -0.01 | 0.01 0.02 | 1.69 1.70"]}, "curves_in_HSE06": {"columns": "x | Q in u½Å | the cell's energy in eV above its own minimum, of Mn_Ga–Si_Ga(+2) | of Mn_Ga–Si_Ga(+1). Brackets mark a point that the curve leaves out, as one charge's electrons are changing their state there or before it, and a dash one that wasn't obtained.", "points": ["-2.08 | -2.82 | 2.614 | –", "-1.56 | -2.12 | 1.414 | –", "-1.05 | -1.43 | 0.616 | –", "-0.53 | -0.73 | 0.153 | (1.348)", "0.00 | 0.00 | 0.000 | 0.580", "0.25 | 0.34 | 0.031 | 0.324", "0.50 | 0.68 | 0.121 | 0.143", "0.75 | 1.02 | 0.265 | 0.035", "1.00 | 1.36 | 0.458 | 0.000", "1.50 | 2.04 | 0.965 | 0.136", "2.05 | 2.78 | (1.479) | 0.592", "2.62 | 3.57 | – | 1.391", "3.24 | 4.40 | – | 2.587"]}, "host_crystal": {"primitive_cell_Å": ["3.1839 0.0000 0.0000", "-1.5920 2.7574 0.0000", "0.0000 0.0000 5.1846"], "supercell_matrix": [[3, -1, 1], [-2, -3, 2], [1, -2, -2]], "nearest_image_Å": 12.6, "means_over_directions_in_r²SCAN": {"optical_permittivity": 5.43, "static_permittivity": 9.95, "mean_longitudinal_optical_phonon_meV": 91}, "masses_of_one_band_and_valley_in_HSE06": {"electron": {"density_of_states": 0.2, "harmonic_mean": 0.2}, "hole": {"density_of_states": 1.4, "harmonic_mean": 0.51}}}, "notes_on_the_results": {"notes_with_values_in_HSE06_unless_they_name_another_method": ["This Mn_Ga–Si_Ga(+2) lies 0.03 eV above the lowest that was found at that charge. The level between the two charges' lowest states is at 0.44 eV from the valence band's edge.", "In the search for starts this pair at +2 lay above its separated parts at every Fermi level, so there it isn't bound, and would last only while they can't move."]}, "run_times": ["HSE06 relaxation and search for lower electronic states in our DFT code, 3 runs (156 atoms): 38 to 52 s each on one H100.", "HSE06 in our DFT code: both charges' relaxations, the points of both curves, and the searches for lower electronic states (156 atoms): 249 s on one H100.", "HSE06 relaxation of the perfect supercell, and band edges in the primitive cell, in our DFT code (156 atoms): 19 s on one H200.", "HSE06 electron–phonon couplings with the band edges in our DFT code (156 atoms): 158 s on one H100.", "DD-r²SCAN in our DFT code: both charges' relaxations, the points of both curves, and the searches for lower electronic states (156 atoms): 311 s on one H100.", "DD-r²SCAN relaxation of the perfect supercell, and band edges in the primitive cell, in our DFT code (156 atoms): 17 s on one H200.", "HISS in our DFT code: both charges' relaxations, the points of both curves, and the searches for lower electronic states (156 atoms): 345 s on one H100.", "HISS relaxation of the perfect supercell, and band edges in the primitive cell, in our DFT code (156 atoms): 28 s on one H200.", "r²SCAN in our DFT code: both charges' relaxations, the points of both curves, and the searches for lower electronic states (156 atoms): 1,251 s on 32 vCPUs (AMD EPYC 9755).", "r²SCAN relaxation of the perfect supercell, and band edges in the primitive cell, in our DFT code (156 atoms): 12 s on one H200."]}